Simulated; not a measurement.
{"stack_from_the_bottom_up": "Rh(111) | 4 atomic planes of Mo(110) | Rh(111)", "subject": "The electrical resistance and the adhesion of a thin crystalline layer between two conductors, as at the floor of a via in a chip's wiring.", "series": ["Conductors on both sides of 4 atomic planes of Mo(110) (what changes is the conductor, and with it the match of the lattices)", "Films of Mo(110) between two crystals of Rh(111) (what changes is the film's thickness)", "Liners between two crystals of Rh(111) (what changes is the liner, which is one sheet, a film of about 1 nm, or a few such films)"], "method": {"structure": "Plane-wave PAW r²SCAN in our DFT code, at 0 K, with a smooth cutoff centred on 450 eV and no spin–orbit coupling. The slab has 80 atoms and 37 Å², with vacuum beyond it and a dipole correction. Its crystals share one plane lattice, at which each bulk was relaxed along the normal. Each lead's outer planes keep that bulk's spacing, and the upper ones move as one block. The rest was relaxed with 22 k-points in the plane and 0.2 eV of Gaussian smearing, without spin.", "search": "The learned potentials PET-MAD-XS and PET-MAD proposed forms, in 720 relaxations and short anneals. Those varied each crystal's translation and twin, and the number of each lead's atoms at its face (by whole formula units), which come from or go to its bulk. The first, independent searches ended 0.00 and 0.01 J/m² over PET-MAD's lowest, and others went on from their forms, so a lower one may well exist. r²SCAN relaxed 6 forms, and the lowest that kept both leads' crystals whole is given. The faces, their terminations and orientation, and the repeat were chosen, and not searched. The interfaces were kept sharp, so mixing and reaction weren't tried.", "resistance": "Landauer transmission at zero bias between two semi-infinite perfect crystals, from plane-wave PAW DFT in our DFT code, in r²SCAN, PBEsol and LAK (the meta-GGA of Lebeda, Aschebrock and Kümmel), all on one structure. The junction's potential comes from a slab of 140 atoms, with about 15 Å or more of each crystal, k-points that span 38 Å or more, a Gaussian smearing of 0.1 eV and no search for lower electronic states. Each crystal's potential comes from a bulk run of its own. The plane waves fade out smoothly around 450 eV in r²SCAN, 360 eV in PBEsol and 570 eV in LAK. The conductance per area, G, is averaged over the electrons' energies at 300 K, with the atoms at rest, and is summed over 128 inequivalent k-points in r²SCAN, on a fixed mesh of 18×14. With G₁ and G₂ the perfect crystals' ballistic conductances, the specific resistance is 1/G − (1/G₁ + 1/G₂)/2, a formula that takes the arriving electrons' directions to be randomised. 1 fΩ m² is 10⁻¹⁵ Ω m².", "adhesion": "The work of adhesion parts two materials. A bare lead is left with a perfect, pure face, for which any atoms come from or go to its bulk, and a film stays on its other side. The stack has the same layers from both ends, so only its upper side was parted. Each half keeps the stack's plane lattice, and was shaken and relaxed by r²SCAN, with no search for reconstructions. The energies are single points with 46 k-points and 0.15 eV of smearing, extrapolated to none, each with a search for lower electronic states, which tries other magnetic orders in r²SCAN only. PBEsol and RPBE use r²SCAN's structures, scaled evenly to their own mean volume of the two leads."}, "checks_and_errors": {"resistance": "This method missed its lab check. On sharp joins of 27 pairs of elemental metals, the main method differed from the resistances measured in cold, mostly sputtered multilayers by a factor of 1.8 on average, with 16 too high, and several off by over threefold. A magnet counted by a quarter of the sum of its two spins' resistances. Without the 4 pairs that mix most in those samples the mean factor was 1.6. Where two pairs' measurements differ by over 75%, it ordered them rightly 83% of the time. Through a layer of h-BN it was many orders of magnitude under the one measurement, whose transferred sheet may not have been in clean contact. We found no usable measurement for a conducting liner, a residue or a compound's join. As a second code, SIESTA with TBtrans repeated 88 of our smaller junctions in PBEsol, on the same structures and by the same formula. Of those, 53 had a liner or residue, and 81 were drawn at random. It gave no result on 2 more. It hadn't finished 2 more. Our DFT code's whole resistance differed from SIESTA's by a median 1.9%, and by at most 17%.", "adhesion": "Works of adhesion missed our lab check, on 12 similar pairs, nearly all with Cu. Clean cells at 0 K differed from the measurements, most of which were made hot, by 99% of their size on average (10 too high).", "our_tests_of_these_stacks": "In 12 stacks, longer leads with refined k-points moved the resistance by under 4%, but by 9% through graphene. In eight, denser k-points moved the work by under 1%. Relaxing 4 Å more of each lead moved the work by up to 3%, and the resistance by up to 4% in six joins and by 5, 9 and 21% through three crystalline films. In 11 such stacks drawn at random, a search of twice the effort from another seed found a form over 0.01 J/m² lower once, by 0.08 J/m². The match matters more: Mo(001) | TiN(001) | Mo(001) had about three times the resistance and twice the adhesion with Mo[100] along TiN[110], atom for atom, as with their cube axes aligned, at 8:9 cells.", "limits": "The film has no vacancies or grain boundaries, and its atoms are at rest, so it lacks a real film's own resistivity, and its resistance needn't rise with its thickness. A real liner is often amorphous, off its formula or oxidised. A small repeat has no widely spaced misfit dislocations, and fixes the crystals' orientation and strain."}, "layers_in_r²SCAN": {"lower Rh": {"crystal": "fcc", "surface_cells": 6, "principal_strains_in_the_plane_percent": [-0.8, -1.4], "strain_along_the_normal_percent": 0.6}, "Mo": {"crystal": "bcc", "surface_cells": 5, "principal_strains_in_the_plane_percent": [3.0, 1.6], "height_from_its_lowest_atom_to_its_highest_A": 6.54, "mean_and_largest_distance_of_an_atom_from_its_crystal's_site_A": [0.03, 0.09], "least_angle_between_its_closest_rows_and_those_of_the_crystal_below_deg": 19}, "upper Rh": {"crystal": "fcc", "surface_cells": 6, "principal_strains_in_the_plane_percent": [-0.8, -1.4], "strain_along_the_normal_percent": 0.6, "least_angle_between_its_closest_rows_and_those_of_the_crystal_below_deg": 19, "orientation": "the lower lead's, turned by 180° about the normal"}, "atoms_added_to_the_lower_and_the_upper_lead's_perfect_face": [0, 0]}, "resistance": {"by_method": {"r²SCAN": {"specific_resistance_fOhm_m2": 1.62, "conductance_per_fOhm_m2": 0.4846, "perfect_crystal's_ballistic_conductance_per_fOhm_m2": 2.24, "percent_of_channels_reflected": 78.4, "change_in_the_resistance_on_every_other_k_point_percent": -0.5}, "PBEsol": {"specific_resistance_fOhm_m2": 1.53, "conductance_per_fOhm_m2": 0.5046, "perfect_crystal's_ballistic_conductance_per_fOhm_m2": 2.22, "percent_of_channels_reflected": 77.3, "change_in_the_resistance_on_every_other_k_point_percent": 0.4}, "LAK": {"specific_resistance_fOhm_m2": 1.73, "conductance_per_fOhm_m2": 0.4611, "perfect_crystal's_ballistic_conductance_per_fOhm_m2": 2.26, "percent_of_channels_reflected": 79.6, "change_in_the_resistance_on_every_other_k_point_percent": 0.5}}, "range_across_methods_as_percent_of_their_mean": 12.0, "what_it_adds_to_a_via_of_10_by_10_nm_in_r²SCAN_ohm": 16.2}, "adhesion": {"Mo | upper Rh": {"work_of_adhesion_J_m2": {"r²SCAN": 4.88, "PBEsol": 5.12, "RPBE": 4.1}, "work_functions_of_the_parted_faces_in_r²SCAN_eV": {"lower half": 4.46, "upper half": 5.17}}}, "with_copper_for_comparison": {"Cu(111) | 4 atomic planes of Mo(110) | Cu(111)": {"specific_resistance_fOhm_m2": {"r²SCAN": 1.44, "PBEsol": 1.34, "LAK": 1.55}, "work_of_adhesion_J_m2": {"r²SCAN": 3.59, "PBEsol": 3.83, "RPBE": 2.86}}}, "bonds_and_charges_in_r²SCAN": {"lower Rh | Mo": {"spacing_of_the_two_first_layers_A": 2.24, "their_ranges_of_heights_A": [0.25, 0.02], "pairs_of_the_two_materials": {"Rh-Mo": {"shortest_A": 2.42, "within_3.44_A": {"per_nm2": 43.6, "mean_A": 2.8}}}, "atoms_at_the_interface": {"lower Rh": {"Rh": {"atoms": 6, "mean_bader_charge_e": -0.25, "mean_hirshfeld_moment_muB": -0.01}}, "Mo": {"Mo": {"atoms": 5, "mean_bader_charge_e": 0.29, "mean_hirshfeld_moment_muB": 0.01}}}}, "Mo | upper Rh": {"spacing_of_the_two_first_layers_A": 2.24, "their_ranges_of_heights_A": [0.02, 0.25], "pairs_of_the_two_materials": {"Mo-Rh": {"shortest_A": 2.42, "within_3.44_A": {"per_nm2": 43.6, "mean_A": 2.8}}}, "atoms_at_the_interface": {"Mo": {"Mo": {"atoms": 5, "mean_bader_charge_e": 0.29, "mean_hirshfeld_moment_muB": 0.01}}, "upper Rh": {"Rh": {"atoms": 6, "mean_bader_charge_e": -0.25, "mean_hirshfeld_moment_muB": -0.01}}}}, "the leads' deeper relaxed planes": {"lower Rh": {"Rh": {"atoms": 12, "mean_bader_charge_e": 0.0, "mean_hirshfeld_moment_muB": -0.06}}, "upper Rh": {"Rh": {"atoms": 12, "mean_bader_charge_e": 0.0, "mean_hirshfeld_moment_muB": -0.06}}}, "net_bader_charge_e_per_nm2": {"lower Rh": -4.2, "Mo": 8.4, "upper Rh": -4.2}}, "notes": ["r²SCAN found moments of up to 0.4 μB in the stack, 0.3 μB in the lower half and 0.4 μB in the upper half, counting the slab's far faces. The other methods' single points lost them, so those moments may be an artefact of r²SCAN."], "structure": {"about": "The relaxed slab. Its first 12 atoms and its next 12 are perfect crystal, which the lower and the upper lead continue.", "cell_A": [[5.3249, 0.0, 0.0], [1.3708, 6.894, 0.0], [0.0, 0.0, 42.0]], "atoms_A": [["Rh", 5.33, 3.057, 8.708], ["Rh", 4.012, 5.355, 8.708], ["Rh", 1.324, 0.759, 8.708], ["Rh", 2.668, 3.057, 8.708], ["Rh", 1.35, 5.355, 8.708], ["Rh", 3.986, 0.759, 8.708], ["Rh", 4.001, 3.821, 6.5], ["Rh", 2.683, 6.119, 6.5], ["Rh", 5.319, 1.523, 6.5], ["Rh", 1.338, 3.821, 6.5], ["Rh", 5.345, 6.119, 6.5], ["Rh", 2.656, 1.523, 6.5], ["Rh", 3.63, 5.145, 33.034], ["Rh", 4.948, 2.847, 33.034], ["Rh", 0.941, 0.549, 33.034], ["Rh", 6.292, 5.145, 33.034], ["Rh", 2.285, 2.847, 33.034], ["Rh", 3.603, 0.549, 33.034], ["Rh", 2.3, 5.909, 35.241], ["Rh", 3.618, 3.612, 35.241], ["Rh", 4.936, 1.314, 35.241], ["Rh", 4.962, 5.909, 35.241], ["Rh", 0.956, 3.612, 35.241], ["Rh", 2.274, 1.314, 35.241], ["Rh", 5.273, 3.034, 15.26], ["Rh", 4.006, 5.348, 15.346], ["Rh", 1.394, 0.784, 15.262], ["Rh", 2.642, 3.091, 15.421], ["Rh", 1.354, 5.355, 15.508], ["Rh", 4.035, 0.749, 15.416], ["Rh", 2.687, 1.534, 13.085], ["Rh", 1.323, 3.837, 13.118], ["Rh", 5.355, 6.127, 13.097], ["Rh", 5.338, 1.522, 13.09], ["Rh", 3.985, 3.839, 13.094], ["Rh", 2.683, 6.122, 13.115], ["Rh", 1.339, 2.297, 10.888], ["Rh", 5.336, 4.594, 10.89], ["Rh", 2.651, -0.004, 10.888], ["Rh", 4.001, 2.296, 10.885], ["Rh", 2.672, 4.593, 10.894], ["Rh", 5.314, -0.005, 10.891], ["Mo", 5.179, 6.048, 17.615], ["Mo", 2.822, 4.702, 17.624], ["Mo", 5.799, 3.34, 17.606], ["Mo", 3.317, 1.923, 17.603], ["Mo", 0.825, 0.526, 17.603], ["Mo", 1.339, 5.377, 19.796], ["Mo", 4.27, 3.993, 19.784], ["Mo", 1.86, 2.616, 19.777], ["Mo", 4.761, 1.249, 19.774], ["Mo", 3.732, 6.756, 19.784], ["Mo", 2.81, 4.678, 21.969], ["Mo", 5.712, 3.312, 21.963], ["Mo", 3.302, 1.934, 21.958], ["Mo", 0.909, 0.555, 21.947], ["Mo", 5.21, 6.065, 21.956], ["Mo", 4.259, 3.992, 24.139], ["Mo", 1.767, 2.595, 24.141], ["Mo", 4.753, 1.226, 24.126], ["Mo", 3.766, 6.773, 24.117], ["Mo", 1.416, 5.406, 24.135], ["Rh", 2.357, 2.873, 26.478], ["Rh", 3.594, 0.54, 26.394], ["Rh", 6.237, 5.124, 26.485], ["Rh", 4.998, 2.836, 26.325], ["Rh", 0.945, 0.551, 26.233], ["Rh", 3.606, 5.178, 26.322], ["Rh", 0.976, 3.611, 28.652], ["Rh", 2.274, 1.318, 28.626], ["Rh", 4.947, 5.927, 28.648], ["Rh", 3.65, 3.622, 28.658], ["Rh", 4.946, 1.321, 28.643], ["Rh", 2.286, 5.926, 28.624], ["Rh", 4.963, 4.384, 30.857], ["Rh", 0.95, 2.083, 30.85], ["Rh", 3.634, 6.681, 30.847], ["Rh", 2.3, 4.385, 30.854], ["Rh", 3.612, 2.085, 30.854], ["Rh", 6.298, 6.682, 30.852]]}, "run_times": ["r²SCAN relaxation of a bulk crystal, in our DFT code, 2 runs (1 atoms): 4 s each on 8 vCPUs (AMD EPYC).", "r²SCAN relaxation of the bulk crystals on their common plane lattice, in our DFT code (1 atoms): 291 s on 16 vCPUs (Intel Xeon).", "search for the stack's forms with the learned potentials PET-MAD-XS and PET-MAD, 4 runs (80 atoms): 229 to 509 s each on 16 vCPUs (AMD EPYC, Intel Xeon).", "r²SCAN relaxation of the stack, in our DFT code, 6 runs (79 to 80 atoms): 332 to 1,408 s each on 16 vCPUs (AMD EPYC 9755, AMD EPYC 9R45, Intel Xeon, Intel Xeon 6975P-C).", "r²SCAN single point of a strained bulk crystal, in our DFT code (1 atoms): 103 s on 16 vCPUs (AMD EPYC 9755).", "r²SCAN single point, in our DFT code, 3 runs (30 to 80 atoms): 569 to 2,667 s each on 16 vCPUs (AMD EPYC, Intel Xeon).", "r²SCAN relaxation of one of the parted halves, in our DFT code, 2 runs (30 to 50 atoms): 89 to 121 s each on 16 vCPUs (AMD EPYC, Intel Xeon).", "PBEsol relaxation of a bulk crystal, in our DFT code (1 atoms): 9 s on 8 vCPUs (AMD EPYC).", "PBEsol single point, in our DFT code, 2 runs (30 to 50 atoms): 91 to 264 s each on 16 vCPUs (AMD EPYC, Intel Xeon).", "RPBE relaxation of a bulk crystal, in our DFT code (1 atoms): 6 s on 8 vCPUs (AMD EPYC).", "RPBE single point, in our DFT code, 2 runs (30 to 50 atoms): 127 to 480 s each on 16 vCPUs (AMD EPYC, Intel Xeon).", "PBEsol single point, in our DFT code (80 atoms): 274 s on 32 vCPUs (Intel Xeon).", "RPBE single point, in our DFT code (80 atoms): 479 s on 32 vCPUs (AMD EPYC 9755).", "r²SCAN transmission in our DFT code (140 atoms): 815 s on 32 vCPUs (Intel Xeon).", "PBEsol transmission in our DFT code (140 atoms): 593 s on 32 vCPUs (AMD EPYC).", "LAK transmission in our DFT code (140 atoms): 1,665 s on 32 vCPUs (AMD EPYC 9755)."]}